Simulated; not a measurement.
{"property": "binding energies and charge levels of a defect pair", "host": "β-Ga₂O₃", "formula": "Ga2O3", "space_group": "C2/m", "defect": "S on a site of O next to a vacancy of Ga", "symbol": "S_O–v_Ga", "method": "The defects' values and the gaps are calculated by DFT, and not measured. The main ones are the hybrid HSE06's, with PBE0's and r²SCAN's beside them where those were obtained. The program is the DFT code, a plane-wave PAW code, at 420 eV, with one mean-value k-point in each supercell. In every functional the cell is held at r²SCAN's lattice, and the host's sites and the distances between them are r²SCAN's. At each charge r²SCAN relaxed many starts in the small cell (sites, bonds made or broken, spins and random moves), and the best of those in the main cell. HSE06 then relaxed the best few at the charges that might be stable, with further starts where a carrier might settle on one atom. PBE0, whose gap is wider, relaxed HSE06's lowest states again. Charged cells have Kumagai and Oba's correction (Phys. Rev. B 89, 195205), by our own code, with the static permittivity. Band edges are the perfect crystal's in the same functional, a hybrid's from a coarse mesh plus r²SCAN's change to a fine one, and they aren't shifted to the measured gap. As a check of the size, r²SCAN's lowest structures were relaxed again in the large cell. There is no spin–orbit coupling, dispersion term or vibrational energy. Each run's spin is collinear and fixed. Open shells with no net spin were tried only on dangling bonds in a covalent crystal, or where some moments had turned over by themselves. Holes on separate anions were mostly tried only with parallel spins, so their net spin is undecided.", "known_error": "Against 60 measured levels of pairs, most of them in Si and none a deep one in an oxide, this method's HSE06 missed by 0.09 eV on average and by at most 0.42, so close levels or spins may be in the wrong order, and 14 of the 60 came out metastable or at or beyond a band's edge. Against 18 measured binding energies HSE06 missed by 0.21 eV on average and by at most 0.74, nearly always binding too strongly. Other functionals' values weren't checked against measurements. Levels in wide-gap oxides and nitrides are probably less sure, since they move with the share of exact exchange. The large cell moved about 95% of r²SCAN's levels and bindings by 0.09 eV or less, though it tends to move a layered host's further. Searching 61 defects again, with three times the random moves, found a lower state in HSE06 for 5 of them, by 0.2 to 0.5 eV, and at 7 of 183 stable charges.", "definitions": "The two parts are nearest neighbours of their kinds of site, and an interstitial lies beside its partner or on an atom beside it. A binding energy is the separate parts' energy less the pair's, so it's positive where they attract. At a fixed charge the parts share it in the cheapest way that their counted states allow, which may leave a hole (h⁺) or an electron (e⁻) to the crystal. At a given Fermi level each has its own stable charge, and electrons come and go at that level. A neutral defect is the lowest of its neutral state and its charged ones with their carriers given to the crystal, at the band's edge or self-trapped. Each charge has the lowest sites, shape and spin that were found for it, so a level may join states on unlike sites. Levels are thermodynamic. Stable charges, structures and unlabelled values are HSE06's. A level at or just beyond an edge is of a localised state, and may lie inside the real gap, above all where HSE06's is too narrow. Another functional's values are for the same charges, from its own valence band, and may lie outside its own gap. They're left out where no such state was obtained in it, or its lowest isn't counted. A state isn't counted if a carrier has over 30% of its weight spread on the far half of the atoms, so shallow, hydrogen-like levels are missing, and such a donor or acceptor shows as charged across the gap. Nor is one in which the host breaks down at an extreme charge, by joining its anions with more holes than the parts bring or by further atoms leaving their sites, though most that have a milder charge's shape do count, as do most pairs with v_O at +2. Such states weren't searched in full. A state's energy is its cell's less the perfect cell's, with its electrons exchanged at the valence band's top and no reservoir for its atoms. Its nearest atoms are in Å from its middle. An atom's moment is the spin in its share of the cell, which can be a neighbour's dangling bond's. A small v is a vacancy.", "notes_with_values_in_HSE06_unless_they_name_another_method": ["Some of these results are doubtful; see the notes after them."], "band_gap_eV": {"HSE06": 4.18, "PBE0": 4.9, "r2SCAN": 3.03}, "binding_energies": {"at_fixed_charge": [{"reaction": "S_O(+4) + v_Ga(+1) → S_O–v_Ga(+5)", "binding_eV": {"HSE06": 7.35, "PBE0": 7.35, "r2SCAN": 7.1, "r2SCAN_in_the_large_cell": 7.16}}, {"reaction": "S_O(+2) + v_Ga(+1) → S_O–v_Ga(+3)", "binding_eV": {"HSE06": 6.88, "PBE0": 6.89, "r2SCAN": 6.85, "r2SCAN_in_the_large_cell": 6.81}}, {"reaction": "S_O(0) + v_Ga(0) → S_O–v_Ga(0)", "binding_eV": {"HSE06": 4.09, "PBE0": 4.09, "r2SCAN": 4.17, "r2SCAN_in_the_large_cell": 4.13}}, {"reaction": "S_O(0) + v_Ga(-1) → S_O–v_Ga(-1)", "binding_eV": {"HSE06": 2.53, "PBE0": 2.53, "r2SCAN": 2.45, "r2SCAN_in_the_large_cell": 2.43}}, {"reaction": "S_O(0) + v_Ga(-3) → S_O–v_Ga(-3)", "binding_eV": {"HSE06": 0.64, "PBE0": 0.64, "r2SCAN": 0.69, "r2SCAN_in_the_large_cell": 0.76}}], "by_fermi_level_in_HSE06": [{"fermi_level": "the host's own trapped hole's", "reaction": "S_O(+4) + v_Ga(+2) + e⁻ → S_O–v_Ga(+5)", "doubt": "Undecided, since in HSE06 it would move by -3.0 eV with the rearranged states that aren't counted.", "binding_eV": {"HSE06": 7.23}}, {"fermi_level": "mid-gap", "reaction": "S_O(0) + v_Ga(-2) → S_O–v_Ga(+3) + 5 e⁻", "doubt": "Undecided, since in HSE06 it would move by +0.3 eV with the rearranged states that aren't counted.", "binding_eV": {"HSE06": 4.67}}, {"fermi_level": "the conduction band's bottom", "reaction": "S_O(0) + v_Ga(-3) → S_O–v_Ga(-3)", "binding_eV": {"HSE06": 0.64}}], "between_neutral_defects_in_HSE06": {"binding_eV": {"HSE06": 4.09}, "with_their_carriers_in_the_crystal": []}}, "stable_charges_in_HSE06": [5, 3, 0, -1, -3], "charge_transition_levels": [{"transition": "(+5/+3)", "above_valence_band_eV": {"HSE06": 1.42, "PBE0": 1.8, "r2SCAN": 0.38, "r2SCAN_in_the_large_cell": 0.44}, "below_conduction_band_in_HSE06_eV": 2.77}, {"transition": "(+3/0)", "above_valence_band_eV": {"HSE06": 2.53, "PBE0": 2.92, "r2SCAN": 1.54, "r2SCAN_in_the_large_cell": 1.53}, "below_conduction_band_in_HSE06_eV": 1.65}, {"transition": "(0/-1)", "above_valence_band_eV": {"HSE06": 2.94, "PBE0": 3.33, "r2SCAN": 2.16, "r2SCAN_in_the_large_cell": 2.14}, "below_conduction_band_in_HSE06_eV": 1.24}, {"transition": "(-1/-3)", "above_valence_band_eV": {"HSE06": 3.04, "PBE0": 3.44, "r2SCAN": 2.16, "r2SCAN_in_the_large_cell": 2.12}, "below_conduction_band_in_HSE06_eV": 1.14}], "levels_of_metastable_charges_between": [{"transition": "(+5/+4)", "above_valence_band_eV": {"HSE06": 2.04, "r2SCAN": 0.77}, "below_conduction_band_in_HSE06_eV": 2.15}, {"transition": "(+4/+3)", "above_valence_band_eV": {"HSE06": 0.79, "r2SCAN": -0.02}, "below_conduction_band_in_HSE06_eV": 3.39}, {"transition": "(+3/+2)", "above_valence_band_eV": {"HSE06": 3.36, "r2SCAN": 2.38}, "below_conduction_band_in_HSE06_eV": 0.83}, {"transition": "(+2/+1)", "above_valence_band_eV": {"HSE06": 2.48, "r2SCAN": 1.61}, "below_conduction_band_in_HSE06_eV": 1.71}, {"transition": "(+1/0)", "above_valence_band_eV": {"HSE06": 1.76, "r2SCAN": 0.63}, "below_conduction_band_in_HSE06_eV": 2.43}, {"transition": "(-1/-2)", "above_valence_band_eV": {"HSE06": 3.13, "r2SCAN": 2.11}, "below_conduction_band_in_HSE06_eV": 1.06}, {"transition": "(-2/-3)", "above_valence_band_eV": {"HSE06": 2.96, "r2SCAN": 2.2}, "below_conduction_band_in_HSE06_eV": 1.22}], "parts_alone": {"S_O": {"stable_charges_in_HSE06": [4, 2, 0], "charge_transition_levels": [{"transition": "(+4/+2)", "above_valence_band_eV": {"HSE06": 1.18, "PBE0": 1.57, "r2SCAN": 0.25, "r2SCAN_in_the_large_cell": 0.26}, "below_conduction_band_in_HSE06_eV": 3.0}, {"transition": "(+2/0)", "above_valence_band_eV": {"HSE06": 1.55, "PBE0": 1.94, "r2SCAN": 0.64, "r2SCAN_in_the_large_cell": 0.64}, "below_conduction_band_in_HSE06_eV": 2.63}], "levels_of_metastable_charges_between": [{"transition": "(+4/+3)", "above_valence_band_eV": {"HSE06": 1.83, "r2SCAN": 0.7}, "below_conduction_band_in_HSE06_eV": 2.35}, {"transition": "(+3/+2)", "above_valence_band_eV": {"HSE06": 0.53, "r2SCAN": -0.2}, "below_conduction_band_in_HSE06_eV": 3.65}, {"transition": "(+2/+1)", "above_valence_band_eV": {"HSE06": 2.06, "PBE0": 2.45, "r2SCAN": 0.9, "r2SCAN_in_the_large_cell": 0.9}, "below_conduction_band_in_HSE06_eV": 2.13}, {"transition": "(+1/0)", "above_valence_band_eV": {"HSE06": 1.05, "PBE0": 1.43, "r2SCAN": 0.38, "r2SCAN_in_the_large_cell": 0.38}, "below_conduction_band_in_HSE06_eV": 3.14}]}, "v_Ga": {"stable_charges_in_HSE06": [2, 1, -1, -2, -3], "charge_transition_levels": [{"transition": "(+2/+1)", "above_valence_band_eV": {"HSE06": 0.36, "PBE0": 0.74}, "below_conduction_band_in_HSE06_eV": 3.83}, {"transition": "(+1/-1)", "above_valence_band_eV": {"HSE06": 1.54, "PBE0": 1.92, "r2SCAN": 0.55, "r2SCAN_in_the_large_cell": 0.54}, "below_conduction_band_in_HSE06_eV": 2.64}, {"transition": "(-1/-2)", "above_valence_band_eV": {"HSE06": 2.06, "PBE0": 2.47, "r2SCAN": 1.3, "r2SCAN_in_the_large_cell": 1.28}, "below_conduction_band_in_HSE06_eV": 2.12}, {"transition": "(-2/-3)", "above_valence_band_eV": {"HSE06": 2.13, "PBE0": 2.52, "r2SCAN": 1.25, "r2SCAN_in_the_large_cell": 1.3}, "below_conduction_band_in_HSE06_eV": 2.05}], "levels_of_metastable_charges_between": [{"transition": "(+1/0)", "above_valence_band_eV": {"HSE06": 1.69, "PBE0": 2.08, "r2SCAN": 0.66, "r2SCAN_in_the_large_cell": 0.64}, "below_conduction_band_in_HSE06_eV": 2.49}, {"transition": "(0/-1)", "above_valence_band_eV": {"HSE06": 1.39, "PBE0": 1.76, "r2SCAN": 0.44, "r2SCAN_in_the_large_cell": 0.44}, "below_conduction_band_in_HSE06_eV": 2.8}]}}, "states": [{"method": "HSE06", "charge": 5, "stable_for_fermi_levels_eV": [0.0, 1.42], "net_spin_μB": 0, "structure": "One Ga lies between the sites, with 4 O at 1.80 to 2.04 Å. One O lies 0.98 Å from a 6-fold site of Ga, with 1 S at 1.43 Å, 6 O at 2.32 to 2.65 Å and 3 Ga at 2.36 to 2.96 Å. One S lies 0.60 Å from a 6-fold site of Ga, with 4 O at 1.43 to 1.53 Å. A 4-fold site of O is empty, 5.19 Å from the Ga, 1.31 Å from the O and 2.34 Å from the S. A 4-fold site of Ga is empty, 1.01 Å from the Ga, 3.22 Å from the O and 3.41 Å from the S. A 4-fold site of O is empty, 2.86 Å from the Ga, 1.62 Å from the O and 2.41 Å from the S. Of the host's other atoms, these have drawn together: Ga–Ga from 3.62 to 2.81 Å and Ga–O from 3.30 to 2.05 Å. Of the host's other atoms, these have drawn apart: O–Ga from 1.94 to 2.64 Å.", "energy_eV": {"HSE06": 3443.85}, "of_which_Kumagai_Oba_correction_eV": 2.808, "nearest_atoms": ["Ga 2.55 -0.40 -1.24", "O -1.18 0.14 0.67", "S -1.71 -0.16 -0.63", "O -1.22 -1.39 -1.26", "O -1.39 1.03 -1.47", "O -3.23 -0.30 -0.55", "O 2.68 -1.93 -0.32", "O 1.29 -0.39 -2.54", "O 2.68 1.15 -0.32", "O 4.59 -0.38 -1.29", "Ga 0.29 1.25 2.14", "Ga -1.54 2.96 -0.11", "Ga 0.12 -2.08 2.15", "O 0.17 2.42 0.54", "O -0.11 -0.35 3.04", "O -1.66 -2.19 1.45", "O 3.49 -1.88 -3.29", "Ga -3.85 1.14 3.07"]}, {"method": "HSE06", "charge": 4, "stable_for_fermi_levels_eV": null, "net_spin_μB": 1, "structure": "One S lies between the sites, with 3 O at 1.48 to 1.60 Å and 1 Ga at 2.51 Å. A 4-fold site of Ga is empty, 1.42 Å from the S. A 3-fold site of O is empty, 2.22 Å from the S. The two empty sites are 1.84 Å apart. Its largest moments, in μB, are 0.88 on O.", "energy_eV": {"HSE06": 3445.888}, "of_which_Kumagai_Oba_correction_eV": 1.911}, {"method": "HSE06", "charge": 3, "stable_for_fermi_levels_eV": [1.42, 2.53], "net_spin_μB": 0, "structure": "One S lies between the sites, with 3 O at 1.48 to 1.61 Å and 1 Ga at 2.51 Å. A 4-fold site of Ga is empty, 1.41 Å from the S. A 3-fold site of O is empty, 2.22 Å from the S. The two empty sites are 1.84 Å apart.", "energy_eV": {"HSE06": 3446.68}, "of_which_Kumagai_Oba_correction_eV": 1.0, "nearest_atoms": ["S -1.02 -0.08 -0.34", "O -0.62 0.69 -1.53", "O -1.31 0.70 0.91", "O -2.53 -0.54 -0.66", "O 1.07 2.22 0.35", "Ga 3.18 -0.70 0.67", "Ga -0.32 -2.48 -0.11", "O 0.41 -0.75 2.81", "O 3.11 -2.19 -0.50"], "next_state_found": {"method": "HSE06", "higher_by_eV": {"HSE06": 0.42}, "net_spin_μB": 0, "structure": "One Ga lies between the sites, with 4 O at 1.80 to 1.96 Å. One S lies between the sites, with 3 O at 1.51 to 1.62 Å. A 4-fold site of Ga is empty, 1.20 Å from the Ga and 1.91 Å from the S. A 6-fold site of Ga is empty, 4.43 Å from the Ga and 1.69 Å from the S. A 4-fold site of O is empty, 3.04 Å from the Ga and 1.78 Å from the S. Those two atoms are 2.92 Å apart. Of the host's other atoms, these have drawn apart: Ga–O from 1.94 to 2.58 Å and Ga–O from 1.94 to 2.61 Å."}}, {"method": "HSE06", "charge": 2, "stable_for_fermi_levels_eV": null, "net_spin_μB": 1, "structure": "One S lies between the sites, with 3 O at 1.48 to 1.63 Å and 1 Ga at 2.48 Å. A 4-fold site of Ga is empty, 1.43 Å from the S. A 3-fold site of O is empty, 2.29 Å from the S. The two empty sites are 1.84 Å apart. Its largest moments, in μB, are 0.43 on Ga and 0.13 on Ga.", "energy_eV": {"HSE06": 3450.036}, "of_which_Kumagai_Oba_correction_eV": 0.397}, {"method": "HSE06", "charge": 1, "stable_for_fermi_levels_eV": null, "net_spin_μB": 0, "structure": "One Ga lies between the sites, with 6 O at 1.85 to 2.37 Å. One S lies between the sites, with 2 O at 1.57 to 1.67 Å and 2 Ga at 2.48 to 2.66 Å. A 4-fold site of Ga is empty, 2.07 Å from the Ga and 1.46 Å from the S. A 4-fold site of O is empty, 3.93 Å from the Ga and 1.79 Å from the S. A 4-fold site of Ga is empty, 1.56 Å from the Ga and 4.54 Å from the S. Those two atoms are 3.11 Å apart.", "energy_eV": {"HSE06": 3452.512}, "of_which_Kumagai_Oba_correction_eV": 0.051}, {"method": "HSE06", "charge": 0, "stable_for_fermi_levels_eV": [2.53, 2.94], "net_spin_μB": 1, "structure": "One S lies 0.82 Å from a 4-fold site of Ga, with 1 O at 1.59 Å and 1 Ga at 2.29 Å. A 3-fold site of O is empty, 1.10 Å from the S. Its largest moments, in μB, are 0.55 on S, 0.20 on O and 0.12 on O.", "energy_eV": {"HSE06": 3454.269}, "of_which_Kumagai_Oba_correction_eV": 0, "nearest_atoms": ["S -0.35 0.38 -0.19", "O -0.90 0.85 -1.60", "Ga -0.85 -1.85 -0.18", "Ga 2.47 -0.34 0.53", "O -2.09 1.11 1.31", "O 0.47 2.75 0.22", "O -0.23 -0.40 2.75"]}, {"method": "HSE06", "charge": -1, "stable_for_fermi_levels_eV": [2.94, 3.04], "net_spin_μB": 0, "structure": "One S lies 0.83 Å from a 3-fold site of O, with 1 O at 1.66 Å and 2 Ga at 2.22 to 2.53 Å. A 4-fold site of Ga is empty, 1.04 Å from the S.", "energy_eV": {"HSE06": 3457.211}, "of_which_Kumagai_Oba_correction_eV": 0.234, "nearest_atoms": ["S 0.26 -0.45 0.00", "O -0.29 0.10 -1.47", "O 0.88 2.05 0.31", "O -1.80 0.47 1.49", "Ga -0.41 -2.56 -0.06", "Ga 2.68 -1.00 0.53"], "next_state_found": {"method": "HSE06", "higher_by_eV": {"HSE06": 0.43}, "net_spin_μB": 0, "structure": "One Ga lies between the sites, with 5 O at 1.84 to 2.23 Å. One Ga lies between the sites, with 6 O at 1.91 to 2.16 Å. One S lies 0.64 Å from a 3-fold site of O, with 1 O at 1.72 Å and 2 Ga at 2.30 to 2.60 Å. A 4-fold site of Ga is empty, 2.19 Å from the Ga, 1.79 Å from the Ga and 4.89 Å from the S. A 4-fold site of Ga is empty, 4.83 Å from the Ga, 1.82 Å from the Ga and 1.30 Å from the S. A 4-fold site of Ga is empty, 1.45 Å from the Ga, 4.45 Å from the Ga and 6.92 Å from the S. Of the host's other atoms, these have drawn apart: Ga–O from 1.94 to 2.66 Å."}}, {"method": "HSE06", "charge": -2, "stable_for_fermi_levels_eV": null, "net_spin_μB": 1, "structure": "One Ga lies between the sites, with 6 O at 1.86 to 2.21 Å. One Ga lies between the sites, with 6 O at 1.94 to 2.03 Å. One S lies 0.39 Å from a 3-fold site of O, with 2 Ga at 2.31 Å and 5 O at 2.82 to 2.95 Å. A 4-fold site of Ga is empty, 2.08 Å from the Ga, 1.83 Å from the Ga and 5.12 Å from the S. A 4-fold site of Ga is empty, 4.72 Å from the Ga, 1.78 Å from the Ga and 1.51 Å from the S. A 4-fold site of Ga is empty, 1.54 Å from the Ga and 4.50 Å from the Ga. Its largest moments, in μB, are 0.78 on S.", "energy_eV": {"HSE06": 3460.336}, "of_which_Kumagai_Oba_correction_eV": 0.727}, {"method": "HSE06", "charge": -3, "stable_for_fermi_levels_eV": [3.04, 4.18], "net_spin_μB": 0, "structure": "One Ga lies between the sites, with 6 O at 1.87 to 2.19 Å. One Ga lies between the sites, with 6 O at 1.92 to 2.06 Å. One S lies 0.40 Å from a 3-fold site of O, with 2 Ga at 2.23 Å. A 4-fold site of Ga is empty, 2.05 Å from the Ga, 1.88 Å from the Ga and 5.30 Å from the S. A 4-fold site of Ga is empty, 4.69 Å from the Ga, 1.72 Å from the Ga and 1.70 Å from the S. A 4-fold site of Ga is empty, 1.57 Å from the Ga and 4.54 Å from the Ga.", "energy_eV": {"HSE06": 3463.297}, "of_which_Kumagai_Oba_correction_eV": 1.449, "nearest_atoms": ["Ga -0.10 -0.02 2.40", "Ga 0.70 0.01 -0.70", "S -0.73 0.03 -3.80", "O 0.36 -1.37 0.78", "O 0.36 1.36 0.76", "O -1.80 0.00 1.64", "O -0.27 1.48 3.56", "O -0.26 -1.52 3.59", "O 1.76 -0.02 2.89", "O 1.10 -1.49 -1.82", "O 1.10 1.51 -1.83", "O 2.74 0.00 -0.41", "O -1.30 -0.01 -0.87", "O -2.78 0.00 4.79", "Ga -0.07 -1.55 -5.23", "Ga -0.07 1.58 -5.26"], "next_state_found": {"method": "HSE06", "higher_by_eV": {"HSE06": 0.23}, "net_spin_μB": 0, "structure": "One Ga lies between the sites, with 5 O at 1.89 to 2.05 Å and 1 S at 2.32 Å. One S lies 0.42 Å from a 3-fold site of O, with 3 Ga at 2.28 to 2.32 Å and 2 O at 2.88 Å. A 4-fold site of Ga is empty, 1.89 Å from the Ga and 1.72 Å from the S. A 4-fold site of Ga is empty, 1.74 Å from the Ga and 3.68 Å from the S. The two empty sites are 3.62 Å apart. Those two atoms are 2.32 Å apart."}}], "search": {"charges_tried": [-5, -4, -3, -2, -1, 0, 1, 2, 3, 4, 5, 6, 7], "r2SCAN_relaxations_in_the_small_cell": 729, "r2SCAN_relaxations_in_the_main_cell": 78, "HSE06_relaxations": 29}, "host_crystal": {"lattice": "relaxed in r²SCAN", "primitive_cell_Å": ["0.0000 3.0389 0.0000", "-1.3883 0.0000 5.6397", "6.1273 -1.5195 0.0024"], "atoms_Å": ["Ga 0.7000 0.0000 1.6630", "Ga 4.0390 1.5195 3.9792", "Ga 3.9246 0.0000 1.0480", "Ga 0.8144 1.5195 4.5941", "O 1.1667 0.0000 3.4363", "O 3.5723 1.5195 2.2059", "O 2.0360 0.0000 0.3591", "O 2.7030 1.5195 5.2830", "O 5.0319 0.0000 4.2674", "O -0.2929 1.5195 1.3748"], "static_permittivity_in_r2SCAN_xx_yy_zz": [10.2, 10.4, 12.2], "supercells": {"small": {"atoms": 80, "nearest_image_Å": 9.5}, "main": {"atoms": 170, "nearest_image_Å": 12.6, "matrix": [[-2, -2, -1], [-4, 1, 0], [1, -1, -2]], "k_point": [0.23, -0.188, -0.083]}, "large": {"atoms": 340, "nearest_image_Å": 16.3}}}, "notes_on_the_results": {"notes_with_values_in_HSE06_unless_they_name_another_method": ["S_O–v_Ga(+5) has a charge correction of 2.8 eV, so its energy is less sure.", "S_O–v_Ga(+5) fits a point charge poorly, so its correction may be off by 0.4 eV, by a rough estimate.", "S_O–v_Ga(+3) is metastable: in r²SCAN the same atoms are 2.35 eV lower as another defect, which isn't counted and wasn't itself searched. There: One S lies on a 4-fold site of Ga, with 3 O at 1.53 to 1.56 Å. A 4-fold site of O is empty, 1.83 Å from the S.", "In HSE06, for Fermi levels from 1.92 to 3.20 eV, the atoms of S_O–v_Ga are lowest at the charge +1, by up to 1.22 eV, with an atom on or near another's site. That is taken as another defect and isn't counted, so the charges that are given as stable there are only metastable. There: One S lies 0.65 Å from a 4-fold site of Ga, with 2 O at 1.58 to 1.60 Å and 1 Ga at 2.35 Å. A 3-fold site of O is empty, 1.34 Å from the S.", "In r²SCAN, at some Fermi levels, the atoms of S_O–v_Ga are lower as another defect of charge +3, which isn't counted. There: One S lies on a 4-fold site of Ga, with 3 O at 1.53 to 1.56 Å. A 4-fold site of O is empty, 1.83 Å from the S.", "S_O(+4) has a charge correction of 2.5 eV, so its energy is less sure.", "S_O(+4) has a state in which atoms of the host have joined or left their sites, which isn't counted, whether the host or a guest holds the further holes. It would lie under the less positive charges for a Fermi level below 1.31 eV. The state that is given lies 0.26 eV above it.", "S_O(+5) has a state in which atoms of the host have joined or left their sites, which isn't counted, whether the host or a guest holds the further holes. It would lie under the less positive charges for a Fermi level below 1.03 eV.", "S_O(+6) has a state in which atoms of the host have joined or left their sites, which isn't counted, whether the host or a guest holds the further holes. It would lie under the less positive charges for a Fermi level below 1.29 eV.", "v_Ga(+2) is metastable: in r²SCAN the same atoms are 1.02 eV lower as another defect, which isn't counted and wasn't itself searched. There: One O lies 0.50 Å from a 4-fold site of Ga, with 2 O at 1.31 to 1.42 Å. A 3-fold site of O is empty, 1.91 Å from the O. Of the host's other atoms, these have drawn together: Ga–O from 3.29 to 2.23 Å. Its largest moments, in μB, are 0.39 on O, 0.32 on O, 0.11 on O and 0.10 on O.", "v_Ga(+2) has another spin within 0.1 eV, so its spin is undecided.", "v_Ga(+2) has more bonds between the host's anions than at -3, so its further holes may be held by the rearranged host as much as by the defect.", "v_Ga(+1) is metastable: in r²SCAN the same atoms are 0.23 eV lower as another defect, which isn't counted and wasn't itself searched. There: One O lies 0.60 Å from a 4-fold site of Ga, with 1 O at 1.26 Å. A 3-fold site of O is empty, 1.71 Å from the O. Its largest moments, in μB, are 1.00 on O, 0.52 on O and 0.28 on O.", "v_Ga(+1) has more bonds between the host's anions than at -3, so its further holes may be held by the rearranged host as much as by the defect.", "v_Ga(-2) has more of the host's atoms off their sites than at -3, so its further carriers may be held by the rearranged host as much as by the defect.", "In r²SCAN, at some Fermi levels, the atoms of v_Ga are lower as another defect of charge +2, which isn't counted. There: One O lies 0.50 Å from a 4-fold site of Ga, with 2 O at 1.31 to 1.42 Å. A 3-fold site of O is empty, 1.91 Å from the O. Of the host's other atoms, these have drawn together: Ga–O from 3.29 to 2.23 Å. Its largest moments, in μB, are 0.39 on O, 0.32 on O, 0.11 on O and 0.10 on O.", "v_Ga(+2) has a state in which atoms of the host have joined or left their sites to take the further holes, which isn't counted. It would lie under the less positive charges for a Fermi level below 1.06 eV. The state that is given lies 0.71 eV above it.", "In HSE06 the host traps a hole by itself, 0.24 eV from the band's edge, so a further one that a defect holds no more than 0.05 eV deeper isn't counted."]}, "run_times": ["search of many r²SCAN relaxations, four at a time, in the small cell, 17 runs (79 to 80 atoms): 603 to 3,541 s each on 16 vCPUs (AMD EPYC, Intel Xeon).", "r²SCAN relaxation, in the main cell, 79 runs: 52 to 546 s each on 8 vCPUs (AMD EPYC, Intel Xeon).", "HSE06 band edges, in the primitive cell (10 atoms): 16 s on 32 vCPUs (AMD EPYC).", "r²SCAN band edges, in the primitive cell, 2 runs (10 atoms): 4 to 44 s each on 32 vCPUs (AMD EPYC).", "HSE06 relaxation, in the main cell, 30 runs: 7 to 23 s each on one H100.", "r²SCAN relaxation, in the large cell: 58 s on 32 vCPUs (AMD EPYC).", "r²SCAN relaxation, in the large cell, 5 runs: 7 to 11 s each on one H100.", "PBE0 relaxation, in the main cell, 6 runs: 6 to 10 s each on one H100.", "PBE0 band edges, in the primitive cell (10 atoms): 13 s on 32 vCPUs (AMD EPYC)."]}